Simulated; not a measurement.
{"formula": "Tl2S", "space_group": "R3", "property": "an insulator's gap by GW with its levels iterated, and r²SCAN's screening held", "method": {"name": "evGW₀, starting from the crystal as relaxed in r²SCAN+rVV10", "program": "VASP 6.6.1; our DFT code", "as_run": ["evGW₀, by VASP on top of our DFT code's G₀W₀, on the structure that r²SCAN+rVV10 relaxed in our DFT code, without spin–orbit coupling or phonons. The levels in G are iterated, while the orbitals and the screening stay r²SCAN's."], "by_quantity": ["band gap, least direct gap: evGW₀"], "in_general": "The quasiparticle levels are put back into the Green's function until they reproduce themselves, while the orbitals and the screening stay r²SCAN's. That suits s and p semiconductors, and fails where r²SCAN's bands are poor. Spin–orbit coupling and phonons are left out. On nine simple solids it missed measured gaps, with phonons' effect removed, by 0.1 eV on average and 0.4 at worst. Our DFT code calculates the first step and VASP the further cycles. Our own scripts extrapolate the first step in plane waves and k-points, add the cycles' change, and interpolate onto denser bands."}, "notes": ["evGW₀, by VASP on top of our DFT code's G₀W₀, on the structure that r²SCAN+rVV10 relaxed in our DFT code, without spin–orbit coupling or phonons. The levels in G are iterated, while the orbitals and the screening stay r²SCAN's.", "Convergence: the first step is our DFT code's, extrapolated in its k-mesh and basis, with a remainder that is fitted to higher cutoffs in small cells. What the cycles add to it is VASP's, on 1 k-points with the screening cut off at 100 eV. The numerical error is about ±0.13 eV, its largest part from the cycles' k-mesh."], "values": {"band_gap_by_evGW₀_in_eV": 1.61, "least_direct_gap_by_evGW₀_in_eV": 1.73}, "structure": {"cell": {"a": 12.185, "c": 18.175}, "sites": [["Tl", "9b", 0.0758, 0.8754, 0], ["Tl", "9b", 0.0918, 0.5611, 0.9788], ["Tl", "9b", 0.0926, 0.5666, 0.3093], ["Tl", "9b", 0.197, 0.4231, 0.8488], ["Tl", "9b", 0.202, 0.0775, 0.8268], ["Tl", "9b", 0.2041, 0.0809, 0.4933], ["S", "3a", 0, 0, 0.1147], ["S", "3a", 0, 0, 0.3818], ["S", "3a", 0, 0, 0.7142], ["S", "9b", 0.0021, 0.6601, 0.1021], ["S", "9b", 0.0074, 0.3413, 0.7239]], "relaxed_in": "r²SCAN+rVV10", "starting_structure": "a measured one from the Crystallography Open Database"}, "notes_on_the_results": {"notes": ["Band gap by evGW₀: 1.61 eV, indirect, from Γ to the zone-boundary point k = (0, 0.5, 1). The least direct gap is 1.73 eV, at a point near k = (0.13, 0.16, 0.37). Here k is in the reciprocal axes of the conventional cell.", "Between the two edge states r²SCAN gives a gap of 1.19 eV, one step of GW from it gives 1.58 and evGW₀ gives 1.61.", "One step keeps only the share Z of the correction, 0.76 at the top and 0.79 at the bottom, and iterating the levels restores part of the rest.", "Spin–orbit coupling narrows r²SCAN's gap by 0.14 eV, which isn't included."], "on_the_method": {"caveats": ["The numerical error is about ±0.13 eV, its largest part from the cycles' k-mesh."], "uncertainty_of_the_calculation": {"band gap": "0.13 eV"}}}, "run_times": {"this_calculation": ["Our DFT code, G₀W₀@r²SCAN quasiparticle energies with their ground state, 2 runs (27 atoms): 20 s (4 k-points, 1,913 bands, 100 eV screening cutoff) and 80 s (1 k-point, 3,965 bands, 165 eV screening cutoff) on 16 vCPUs (AMD EPYC).", "Our DFT code, G₀W₀@r²SCAN quasiparticle energies with their ground state, 2 runs (27 atoms): 37 s (2×2×2 k-mesh, 1,913 bands, 100 eV screening cutoff) and 1.7 min (1 k-point, 7,632 bands, 260 eV screening cutoff) on 60 vCPUs (AMD EPYC).", "Our DFT code, G₀W₀@r²SCAN quasiparticle energies with their ground state, 2 runs (27 atoms, 1 k-point): 83 s (1,913 bands, 100 eV screening cutoff) and 2.5 min (2,119 bands, 105 eV screening cutoff) on 4 vCPUs (AMD EPYC).", "Our DFT code, r²SCAN single point (27 atoms, 3×3×3 k-mesh): 56 s on 4 vCPUs (AMD EPYC).", "Our DFT code, r²SCAN single point (27 atoms, 50 k-points): 26 s on 16 vCPUs (AMD EPYC).", "Our DFT code, r²SCAN single point with band energies, 5 runs (27 atoms, 3×3×3 k-mesh): from 7 s (bands at 3 k-points) to 41 s (bands at 50 k-points) on 16 vCPUs, summing to 1.9 min.", "Our DFT code, r²SCAN+SOC single point with band energies (27 atoms, 3×3×3 k-mesh, with a search for the band edges over many further k-points): 35 s on 16 vCPUs (AMD EPYC)."]}}